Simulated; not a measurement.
{"material": "Fm-3m ZrO₂(110), distorted by relaxation, on P-6m2 WC(11-20)", "what": "A dielectric film's permittivity, and the inverse capacitance of its ideal interface, calculated in r²SCAN+rVV10", "check_against_measurements": "The interface capacitance from this method failed its check against measurements, so it is only an ideal, abrupt interface's and shouldn't be taken for a real device's. On six measured capacitors it did worse than guessing, being about 60 m²/F too low for two of amorphous Al₂O₃, for which sapphire stood in, and from 7 too low to 9 too high for the others. The permittivities were far better than guessing, but also missed the bars that were set beforehand: the static one through a few crystals with soft modes, and the electronic one narrowly.", "cell": {"method": "Both lattices are from r²SCAN+rVV10 in VASP, and the electrode is strained to fit the film. This is the pair's smallest fit, whose faces needn't be those that would grow. The learned potential PET-MAD, with D3's dispersion, relaxed 32 placings and chose the endings and how the two lie. r²SCAN+rVV10 in our DFT code then relaxed the stack to 0.01 eV/Å, within any symmetry that it nearly had, and with the electrode's last 3 Å held where that potential left it. The DFT runs have no spin. It wasn't searched for unstable modes, and nothing tests whether the two would react.", "film": {"bulk_lattice_lengths_A": [5.081, 5.081, 5.081], "atoms": 108, "thickness_between_outer_atoms_A": 20.4, "plane_at_the_interface_before_relaxing": "3 Zr and 6 O"}, "electrode": {"bulk_lattice_lengths_A": [2.905, 2.905, 2.833], "atoms": 56, "thickness_between_outer_atoms_A": 8.8, "plane_at_the_interface_before_relaxing": "4 W and 4 C", "strain_in_the_plane": "+1.0% and −4.9%"}, "shortest_distance_across": "2.12 Å, from the electrode's W to the film's O"}, "warnings": ["Some of these results are doubtful; see the notes after them."], "definitions": "The permittivity is along the film's normal. For a film of thickness t, 1/C per area is t/(ε ε₀) plus this one interface's inverse capacitance, and a capacitor's other interface adds its own. t counts from where the film would begin if all its atoms had the density of its middle, and each Å by which that plane is moved into the film adds 11.29/ε m²/F. A negative value only means that the film acts thinner than t. The added oxide thickness is the same quantity in Å of SiO₂. The electrode's imperfect screening is included. A small part of that, the Fermi level's rise within its bands, was worked out from its levels outside the program. Here t counts from 0.84 Å above the electrode's highest atom. Our DFT code's own output counts t from the input's dielectric_boundary, midway between the two sides, and lacks that small part, so it prints another value.", "with_relaxed_ions": {"method": "r²SCAN+rVV10, on 5×3 k-points with 0.15 eV of Gaussian smearing. A charged sheet over the film draws in 3×10¹² electrons per cm², and the values come from a straight line through the potential's change in the film. The ions relax in its field, at 0 K, with the film free along its normal and in shear but clamped in its plane. Constant forces cancel those that the first relaxation left.", "program": "Our DFT code (PAW, 500 eV)", "known_error": "The permittivity was a median of 4% from measurements at room temperature, on 39 crystals, but four of the five measured above 30 came out 18 to 110% too high. The inverse capacitance failed its check, and in trials on about 40 stacks a thicker film, a tighter relaxation or an electrode's finer k-mesh moved it by up to 0.8 m²/F, but for one that then fell into another structure.", "warnings": ["Some of these results are doubtful; see the notes after them."], "why_null": "The film is too thin or uneven for one permittivity, which varies by 13% in its middle.", "errors_from_the_lines_bend_and_any_leak_alone": {"permittivity": 6.0, "inverse_capacitance_m2_per_F": 0.3}, "static_permittivity": null, "inverse_interface_capacitance_m2_per_F": -0.3, "added_oxide_thickness_A": -0.1, "notes_on_the_results": {"warnings": ["The gate stack's results may be inaccurate because the permittivity varies by 13.2% near the middle of the film. Use a thicker film of one material.", "So high a permittivity rests on a soft mode, and is very sensitive to the lattice and the temperature."]}}, "with_frozen_ions": {"method": "r²SCAN+rVV10, on 5×3 k-points with 0.15 eV of Gaussian smearing. A charged sheet over the film draws in 3×10¹² electrons per cm², and the values come from a straight line through the potential's change in the film. The ions are frozen.", "program": "Our DFT code (PAW, 500 eV)", "known_error": "The permittivity was 5% too high on average, against 36 measured crystals. This inverse capacitance wasn't compared with measurements. A k-mesh twice as fine moved it by up to 0.3 m²/F on ten electrodes. VASP repeated it within 0.5 on five of the six stacks that had a value in both codes.", "errors_from_the_lines_bend_and_any_leak_alone": {"permittivity": 0.02, "inverse_capacitance_m2_per_F": 0.1}, "electronic_permittivity": 5.32, "inverse_interface_capacitance_m2_per_F": -0.6, "added_oxide_thickness_A": -0.2}, "bulk_crystal": {"method": "The dielectric response of the film's bulk crystal in r²SCAN+rVV10, along the film's normal, at 0 K and in a fixed cell", "program": "our DFT code", "known_error": "Against measurements, the electronic value was 5% too high on average (41 crystals). The static one was a median of 5% off (43), but up to 60% too high where a mode is soft, and over three times too high in rutile.", "pressure_at_this_lattice_GPa": -0.4, "static_permittivity": 37.8, "electronic_permittivity": 5.33}, "structure": {"about": "As relaxed above. The first 108 atoms are the film's.", "cell_in_the_plane_A": [[0.0, 5.081], [-10.778, 0.0]], "symbols": "Zr O O Zr O O Zr O O Zr O O Zr O O Zr O O Zr O O Zr O O Zr O O Zr O O Zr O O Zr O O Zr O O Zr O O Zr O O Zr O O Zr O O Zr O O Zr O O Zr O O Zr O O Zr O O Zr O O Zr O O Zr O O Zr O O Zr O O Zr O O Zr O O Zr O O Zr O O Zr O O Zr O O Zr O O Zr O O Zr O O W C W C W C W C W C W C W C W C W C W C W C W C W C W C W C W C W C W C W C W C W C W C W C W C W C W C W C W C", "positions_A": "-5.39 2.08 36.25; -7.19 3.37 36.52; -7.19 0.94 36.58; -7.19 4.66 34.96; -5.39 0.76 34.71; -5.39 3.33 34.68; -5.39 2.49 32.71; -7.19 4.02 32.90; -7.19 1.50 32.76; -7.19 0.00 31.11; -5.39 1.06 31.00; -5.39 3.62 31.03; -5.39 2.59 29.18; -7.19 4.09 29.24; -7.19 1.55 29.21; -7.19 0.07 27.45; -5.39 1.13 27.42; -5.39 3.67 27.42; -5.39 2.63 25.61; -7.20 4.12 25.62; -7.18 1.58 25.61; -7.20 0.09 23.83; -5.39 1.15 23.79; -5.39 3.69 23.82; -5.39 2.62 22.03; -7.20 4.11 22.02; -7.21 1.57 22.00; -7.20 0.11 20.24; -5.39 1.20 20.27; -5.39 3.77 20.24; -5.39 2.73 18.48; -7.23 4.05 18.37; -7.11 1.57 18.50; -7.05 0.26 16.74; -5.39 1.48 16.74; -5.39 3.96 16.54; -1.80 2.08 36.25; -3.59 3.37 36.52; -3.59 0.94 36.58; -3.59 4.66 34.96; -1.80 0.76 34.71; -1.80 3.33 34.68; -1.80 2.49 32.71; -3.59 4.02 32.90; -3.59 1.50 32.76; -3.59 0.00 31.11; -1.80 1.06 31.01; -1.80 3.62 31.03; -1.80 2.59 29.18; -3.60 4.09 29.24; -3.59 1.55 29.21; -3.59 0.07 27.45; -1.80 1.13 27.42; -1.80 3.67 27.42; -1.79 2.62 25.60; -3.59 4.12 25.62; -3.60 1.58 25.61; -3.59 0.09 23.83; -1.79 1.14 23.82; -1.79 3.68 23.81; -1.77 2.64 21.99; -3.59 4.11 22.02; -3.58 1.57 22.00; -3.58 0.11 20.24; -1.80 1.15 20.19; -1.78 3.68 20.19; -1.77 2.57 18.37; -3.55 4.05 18.37; -3.67 1.57 18.50; -3.73 0.26 16.74; -1.85 0.84 17.10; -1.38 3.36 16.16; -8.98 2.08 36.25; -10.78 3.37 36.52; 0.00 0.94 36.58; -10.78 4.66 34.96; -8.98 0.76 34.71; -8.98 3.33 34.68; -8.98 2.49 32.71; -10.78 4.02 32.90; -10.78 1.50 32.76; 0.00 0.00 31.11; -8.98 1.06 31.01; -8.98 3.62 31.03; -8.99 2.59 29.18; 0.00 4.10 29.24; 0.00 1.55 29.21; 0.00 0.07 27.44; -8.98 1.13 27.42; -8.99 3.67 27.42; -8.99 2.62 25.60; 0.00 4.12 25.62; 0.00 1.57 25.62; 0.00 0.08 23.80; -8.99 1.14 23.82; -8.99 3.68 23.81; -9.01 2.64 21.99; 0.00 4.13 21.99; 0.00 1.57 22.01; -10.78 5.13 20.11; -8.98 1.15 20.19; -9.00 3.68 20.19; -9.01 2.57 18.37; -10.78 4.07 18.32; 0.00 1.59 18.52; 0.00 0.10 16.45; -8.93 0.84 17.10; -9.40 3.36 16.16; -8.09 2.60 6.00; -9.43 1.11 6.07; -8.09 0.16 7.34; -9.43 3.54 7.37; -8.09 2.69 8.84; -9.43 0.99 8.85; -8.08 0.15 10.30; -9.43 3.54 10.30; -8.08 2.69 11.77; -9.42 1.00 11.75; -8.09 0.17 13.25; -9.44 3.54 13.22; -8.11 2.67 14.63; -9.51 1.07 14.56; 0.00 2.60 6.00; -1.35 1.11 6.07; 0.00 0.16 7.34; -1.35 3.54 7.37; 0.00 2.69 8.84; -1.35 0.99 8.85; 0.00 0.15 10.29; -1.35 3.54 10.30; 0.00 2.70 11.75; -1.36 1.00 11.75; 0.00 0.16 13.21; -1.34 3.54 13.22; 0.00 2.67 14.67; -1.27 1.07 14.56; -2.70 2.60 6.00; -4.04 1.11 6.07; -2.70 0.16 7.34; -4.04 3.54 7.37; -2.70 2.69 8.84; -4.04 0.99 8.85; -2.70 0.15 10.30; -4.05 3.53 10.31; -2.70 2.69 11.77; -4.05 0.99 11.78; -2.69 0.17 13.25; -4.05 3.54 13.28; -2.67 2.67 14.63; -3.99 1.14 14.57; -5.39 2.60 6.00; -6.74 1.11 6.07; -5.39 0.16 7.34; -6.74 3.54 7.37; -5.39 2.69 8.84; -6.74 0.99 8.85; -5.39 0.14 10.32; -6.73 3.53 10.31; -5.39 2.69 11.79; -6.73 0.99 11.78; -5.39 0.17 13.28; -6.73 3.54 13.28; -5.39 2.69 14.82; -6.79 1.14 14.57"}, "notes_on_the_results": {"warnings": ["In the film's middle, bonds have changed by 0.10 Å rms and the spacing by +0.4%. So it is no longer quite the named crystal."]}, "run_times": ["structure search with the learned potential PET-MAD and D3 (164 atoms): 478 s on 16 vCPUs (AMD EPYC).", "r²SCAN+rVV10 relaxation of the stack in our DFT code (164 atoms): 526 s on 16 vCPUs (AMD EPYC).", "r²SCAN+rVV10 gating of the stack with frozen ions in our DFT code (164 atoms): 699 s on 16 vCPUs (AMD EPYC).", "r²SCAN+rVV10 gating of the stack with relaxed ions in our DFT code (164 atoms): 1,810 s on 32 vCPUs (AMD EPYC).", "r²SCAN+rVV10 dielectric response of the bulk crystal in our DFT code (3 atoms): 14 s on 16 vCPUs (AMD EPYC)."]}